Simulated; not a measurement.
{"formula": "Li2GeF6", "space_group": "P4_2/mnm", "property": "point defect", "of": {"defect": "S on F's site", "site": ["F", "8j", 0.3096, 0.3096, 0.3493]}, "method": {"name": "DD-RSH-CAM supercell at one k-point, with the atoms held where r²SCAN left them after a search in PBEsol, and corrected for its size", "program": "VASP 6.6.1, with our DFT code for the band gap and the permittivities, and pydefect 0.10.1 for the correction", "known_error": "Four deep acceptors' levels were 0.4 to 1.2 eV deeper than measured."}, "notes": ["The remaining notes are on the crystal's structure and ground state.", "The gap of a halide in r²SCAN is typically 25 to 35% too narrow, by our tests."], "caution": "Some of these results are doubtful; see the notes after them.", "values": {"host_band_gap_eV": 13.68, "stable_charges": [3, 2, 1, 0, -1], "further_charges_may_be_stable": true, "transition_levels": [{"charges": "+3/+2", "above_valence_band_eV": 5.38, "below_conduction_band_eV": 8.29}, {"charges": "+2/+1", "above_valence_band_eV": 6.4, "below_conduction_band_eV": 7.28}, {"charges": "+1/0", "above_valence_band_eV": 6.54, "below_conduction_band_eV": 7.14}, {"charges": "0/-1", "above_valence_band_eV": 8.87, "below_conduction_band_eV": 4.81}]}, "structure": {"cell": {"a": 4.558, "c": 8.756}, "sites": [["Li", "4e", 0, 0, 0.3384], ["Ge", "2a", 0, 0, 0], ["F", "4f", 0.2805, 0.2805, 0], ["F", "8j", 0.3096, 0.3096, 0.3493]], "relaxed_in": "r²SCAN", "starting_structure": "a calculated one from the Materials Project"}, "ground_state": {"method": "r²SCAN", "program": "our DFT code", "energy_above_hull_meV_per_atom": 0, "magnetic_order": "none"}, "notes_on_the_results": {"notes": ["Charges from +3 to −1 were calculated, in a supercell of 90 atoms whose images lie 9.9 Å apart. There, at one mean-value k-point, away from Γ, VASP relaxed 20 defect structures with PBEsol, and then, with r²SCAN, the best at each charge that the defect held. A relaxation stops, often at its first step in the second functional, once it is predicted to gain under 4 meV more in the first or 8 meV in the second, and that gain is counted. One that runs out of steps may have up to 50 meV left. The size correction (after Kumagai and Oba) uses a static permittivity of 5.6 to 6.3 by axis. Of two sites it is on the one that is lowest at a charge of −1, by 0.27 eV in PBEsol. Its other charges were started only there, and on another site its levels may differ.", "VASP then ran DD-RSH-CAM on five of the defect's structures and on the perfect cell, with the atoms held. Those are the states that were stable in r²SCAN or might become so, and the hybrid hasn't tested any other charge. The valence-band top is the perfect cell's highest level, moved by r²SCAN's step from its k-point to the true top, and the gap of 13.7 eV is DD-RSH-CAM's by our DFT code. DD-RSH-CAM's share of exact exchange falls from 100% at short range to 49% at long range, which is the inverse of the crystal's electronic permittivity, and is half way between at 0.3 Å.", "As the Fermi level rises through the gap, the defect's charge goes from +3 to +2, then +1, then 0, then −1. (+3/+2) lies 5.38 eV above the valence-band top and 8.29 eV below the conduction-band bottom. (+2/+1) lies 6.40 eV above the valence-band top and 7.28 eV below the conduction-band bottom. (+1/0) lies 6.54 eV above the valence-band top and 7.14 eV below the conduction-band bottom. (0/−1) lies 8.87 eV above the valence-band top and 4.81 eV below the conduction-band bottom.", "Counting from the valence-band top, the study from r²SCAN's energies, in HSE06's gap of 8.8 eV, has (+3/+2) at 2.11 eV; (+2/+1) at 3.11 eV; (+1/0) at 3.37 eV; (0/−1) at 5.62 eV. That puts (+3/+2) 6.70 eV, (+2/+1) 5.70 eV, (+1/0) 5.44 eV and (0/−1) 3.19 eV below HSE06's conduction-band bottom.", "At a charge of −1, it has 1 Ge at 2.10 Å and 2 Li at 2.20 to 2.24 Å, where F had 1 Ge at 1.80 Å and 2 Li at 2.00 to 2.05 Å, and lies 0.3 Å off the site. At a charge of 0, with one unpaired electron and 88% of the atoms' spin on one S, it has 1 Ge at 2.18 Å and 2 Li at 2.27 to 2.30 Å, where F had 1 Ge at 1.80 Å and 2 Li at 2.00 to 2.05 Å, and lies 0.3 Å off the site. At a charge of +1, it has 1 F at 1.73 Å, where F had 1 Ge at 1.80 Å and 2 Li at 2.00 to 2.05 Å (of which 2 Li are now 2.75 to 3.22 Å away and 1 Ge is now 2.27 Å away), and lies 0.7 Å off the site, and one Li atom has moved 2.0 Å away from the defect's site. At a charge of +2, with one unpaired electron and 82% of the atoms' spin on one S, it has 1 F at 1.61 Å, where F had 1 Ge at 1.80 Å and 2 Li at 2.00 to 2.05 Å (of which 2 Li are now 2.90 to 3.38 Å away and 1 Ge is now 2.39 Å away), and lies 0.7 Å off the site, and one Li atom has moved 2.3 Å away from the defect's site. At a charge of +3, it has 2 F at 1.61 to 1.67 Å, where F had 1 Ge at 1.80 Å and 2 Li at 2.00 to 2.05 Å (of which 2 Li are now 2.98 to 3.43 Å away and 1 Ge is now 2.80 Å away), and lies 1.3 Å off the site, and one Li atom has moved 2.4 Å away from the defect's site.", "At a charge of +3, DD-RSH-CAM leaves a force of 2.7 eV/Å, net of any in the perfect cell, on an atom, so that state might gain up to some tenths of an eV by relaxing.", "No charge more positive than +3 was calculated, though it may reach one, so a level may be missing. Only the nearest neighbours are listed, so longer bonds may be left out.", "The charge +1 is stable by only 0.07 eV, which is within this method's error, so it may not be stable at all. In our tests on seven alkali halides, DD-RSH-CAM's gap was within 0.45 eV of the measured one in five, and 0.8 and 1.3 eV too wide in the two fluorides. So this gap may be too wide, and levels may lie nearer one edge or both than is given."]}, "run_times": {"this_property": ["Our DFT code, r²SCAN DFPT permittivity and Born charges with their ground state (18 atoms, 75 k-points, further k-points of its own for the field's response): 9 s on 16 vCPUs (AMD EPYC).", "Our DFT code, RPA@r²SCAN dielectric matrix at one q-point with its ground state (18 atoms, 4 k-points, 759 empty bands, 150 eV screening cutoff): 22 s on 16 vCPUs (Intel Xeon).", "Our DFT code, DD-RSH-CAM single point (18 atoms, 32 k-points): 16 s on 16 vCPUs (Intel Xeon).", "Our DFT code, DD-RSH-CAM's screened stand-in single point with band energies (18 atoms, 32 k-points, bands at 1 k-point): 16 s on 16 vCPUs (AMD EPYC).", "Our DFT code, r²SCAN single point (18 atoms, 75 k-points): 6 s on 4 vCPUs (AMD EPYC).", "Our DFT code, HSE06 single point with band energies (18 atoms, 32 k-points, bands at 1 k-point): 19 s on 16 vCPUs (Intel Xeon).", "Our DFT code, r²SCAN single point with band energies (18 atoms, 128 k-points, bands at 4 k-points): 16 s on 4 vCPUs (Intel Xeon).", "Our DFT code, r²SCAN DFPT Γ-point phonons, permittivity and Born charges with their ground state (18 atoms, 75 k-points, further k-points of its own for the field's response): 36 s on 16 vCPUs (AMD EPYC).", "pydefect, finite-size charge corrections, 24 runs: 2 to 4 s each on 4 vCPUs, summing to 52 s.", "Its runs, timed or not, include those on the perfect crystal, and the semilocal search for the defect's structures."]}}